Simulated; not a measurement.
{"formula": "La4SiO8", "space_group": "Pnma", "property": "electronic permittivity and Born charges", "method": {"name": "HSE06 perturbation theory, with the ions held, on the structure from r²SCAN", "program": "dft", "known_error": "In our tests of HSE06 on 19 crystals without moments, the electronic permittivity was typically 2% from the measured one, and at worst 35% too low."}, "notes": ["The indices and the reflectance, at normal incidence, hold well below the gap and above the vibrations, and the polarisability is by Clausius and Mossotti's relation. A single permittivity is a mean over directions, and the single index and the reflectance follow from the mean electronic permittivity. The principal indices are listed lowest first, and the birefringence is their spread.", "Tensors have x along a and y in the plane of a and b, and a Born tensor is that of the atom at its site's listed position, with a row for each direction of the field. An element's sites are numbered in the structure's order.", "The structure's stability wasn't tested in HSE06.", "The remaining notes are on the crystal's structure and ground state.", "The gap in r²SCAN is typically 20 to 30% too narrow, by our tests."], "values": {"electronic_permittivity": 3.69, "refractive_index": 1.92, "principal_refractive_indices": [1.898, 1.92, 1.945], "birefringence": 0.047, "reflectance_below_the_gap": 0.099, "electronic_polarisability_Å3_per_formula_unit": 22.7, "electronic_permittivity_tensor": [[3.69, 0, 0], [0, 3.6, 0], [0, 0, 3.78]], "born_charges_e": [{"site": "La1", "mean": 3.97, "tensor": [[3.43, 0, 0], [0, 4.3, 0], [-0.02, 0, 4.17]]}, {"site": "La2", "mean": 4.15, "tensor": [[4.48, 0, 0.07], [0, 3.61, 0], [0.01, 0, 4.36]]}, {"site": "La3", "mean": 3.96, "tensor": [[3.94, 0.14, 0.04], [0.24, 3.83, -0.07], [-0.04, -0.03, 4.1]]}, {"site": "Si", "mean": 3.15, "tensor": [[3.06, 0, 0], [0, 2.99, 0], [0.02, 0, 3.4]]}, {"site": "O1", "mean": -2.62, "tensor": [[-2.63, 0, 0.37], [0, -2.32, 0], [0.36, 0, -2.91]]}, {"site": "O2", "mean": -2.61, "tensor": [[-2.54, 0, -0.61], [0, -2.3, 0], [-0.6, 0, -3.0]]}, {"site": "O3", "mean": -2.21, "tensor": [[-2.03, 0, -0.24], [0, -1.81, 0], [-0.3, 0, -2.79]]}, {"site": "O4", "mean": -2.24, "tensor": [[-2.48, 0, 0.39], [0, -1.94, 0], [0.29, 0, -2.3]]}, {"site": "O5", "mean": -2.59, "tensor": [[-2.56, 0.24, -0.12], [0.36, -2.39, 0.18], [-0.07, 0.16, -2.82]]}, {"site": "O6", "mean": -2.16, "tensor": [[-2.03, 0.22, 0.16], [0.27, -2.69, 0.12], [0.07, 0.15, -1.75]]}]}, "structure": {"cell": {"a": 18.127, "b": 7.642, "c": 5.795}, "sites": [["La", "4c", 0.0095, 0.25, 0.0124], ["La", "4c", 0.2185, 0.25, 0.0275], ["La", "8d", 0.1053, 0.0085, 0.514], ["Si", "4c", 0.3082, 0.25, 0.4927], ["O", "4c", 0.1166, 0.25, 0.2592], ["O", "4c", 0.1246, 0.25, 0.7688], ["O", "4c", 0.3386, 0.25, 0.7605], ["O", "4c", 0.3764, 0.25, 0.3014], ["O", "8d", 0.0043, 0.5148, 0.26], ["O", "8d", 0.2409, 0.5747, 0.9328]], "relaxed_in": "r²SCAN", "starting_structure": "a guess, made by putting other elements into another crystal's structure, and relaxing or resizing it with learned potentials"}, "ground_state": {"method": "r²SCAN", "program": "dft", "energy_above_hull_meV_per_atom": 0, "magnetic_order": "none"}, "run_times": {"this_property": ["HSE06 single point (52 atoms, 6 k-points): 37 s on 16 vCPUs (Intel Xeon).", "HSE06 DFPT permittivity and Born charges with their ground state (52 atoms, 6 k-points, further k-points of its own for the field's response): 7.6 min on 32 vCPUs (Intel Xeon).", "Together these used 4.2 vCPU-hours."]}}